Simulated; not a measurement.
{"formula": "Mn3B4", "space_group": "Immm", "property": "relaxed structure and formation energy", "method": {"name": "r²SCAN", "program": "dft", "known_error": "On magnetic metals in our tests, it missed measured formation enthalpies by 0.08 eV per atom and volumes by 2% on average. Its competing phases and elements may have used one too. Put on one zero, their energies agreed within 0.13 meV per atom in nine of ten, but about one magnetic run in fifty ended in another state."}, "notes": ["A learned potential took the relaxation's first steps, and DFT finished it. No distortion of lower symmetry was looked for, except any that an order of spins or orbitals brings, so the crystal may be unstable against one.", "The hull is built from a list of measured and predicted phases of these elements, in the same method. Most of those were relaxed by a learned potential and then loosely by DFT, which in a few left the potential's cell as it was.", "In our tests the cohesive energies of 22 transition metals missed by 0.4 eV per atom on average, and a compound carries its elements' errors in proportion.", "The states at the Fermi level are averaged over about 0.1 eV.", "A label such as Mn1 counts that element's sites, in the structure's order.", "The formation energy is relative to antiferromagnetic δ-Mn (lower in r²SCAN than its usual form) and α-rhombohedral B.", "Our list of phases has no other structure of this formula, so none was compared.", "r²SCAN can give a metal moments that are too large, or that the real one lacks, and can choose the wrong order."], "values": {"formation_energy_eV_per_atom": -0.393, "energy_above_hull_meV_per_atom": 20, "cohesive_energy_eV_per_atom": 5.31, "band_gap_eV": 0.0, "states_at_fermi_level_per_eV_per_atom": 0.26, "unenhanced_sommerfeld_coefficient_mJ_per_K2_per_mol_of_atoms": 0.61, "density_g_per_cm3": 6.07, "volume_Å3_per_atom": 8.13, "magnetic_order": "ferromagnetic", "kind_of_order_is_decided_in_this_method": true, "net_moment_μB_per_formula_unit": 7.04, "dimensions_of_bonding": 3, "is_polar": false, "nearest_neighbours_Å": {"B–B": 1.71, "Mn–B": 2.16}, "neighbours": {"Mn1": "12 B (8 at 2.27 and 4 at 2.36 Å) and 8 Mn (4 at 2.83, 2 at 2.94 and 2 at 3.00 Å)", "Mn2": "7 B (2 at 2.16, 4 at 2.18 and 1 at 2.20 Å) and 10 Mn at 2.65 to 3.00 Å", "B1": "3 B (1 at 1.71 and 2 at 1.76 Å) and 6 Mn (2 at 2.16 and 4 at 2.27 Å)", "B2": "2 B at 1.76 Å (113° apart) and 7 Mn (4 at 2.18, 1 at 2.20 and 2 at 2.36 Å)"}, "lowest_mixture_of_other_formulas": [{"formula": "MnB", "space_group": "Pnma", "share_of_atoms": 0.762, "formation_energy_eV_per_atom": -0.468, "structure_is_from": "the Materials Project"}, {"formula": "MnB4", "space_group": "Pnnm", "share_of_atoms": 0.238, "formation_energy_eV_per_atom": -0.236, "structure_is_from": "the Materials Project"}], "energy_above_that_mixture_meV_per_atom": 20}, "measured": ["Measured at an unlisted temperature: a = 2.960 Å, b = 3.032 Å and c = 12.860 Å (Acta Chemica Scandinavica, 1950; COD 1511484). The relaxed volume is 1.4% smaller. Only the cell is compared, since that entry's coordinates are uncertain.", "The measured magnetic order is antiferromagnetic, collinear, by neutron diffraction (Neov and Legrand, Physica Status Solidi (b), 1972).", "The measured ordered moment of its Mn atoms is 2.92 μB, the larger of two Mn sites' saturated moments, by neutron diffraction (Neov and Legrand, Physica Status Solidi (b), 1972).", "The measured Néel temperature is 392 K, at which only one of two Mn sites orders, by neutron diffraction (Neov and Legrand, Physica Status Solidi (b), 1972).", "The measured hardness is 16.3 GPa, a Vickers hardness (quoted by Zhao et al., arXiv:2305.19991, 2023).", "A real order can be non-collinear, or repeat over a longer distance than any of the few arrangements that are calculated.", "An ordered moment that is measured by neutrons includes the orbital part, and in an antiferromagnet is lowered by zero-point fluctuations of the spins, while a calculated one is the spin within a sphere.", "Measured: band gap 0 eV (metallic, no gap).", "Measured: density 6.12 g/cm³.", "Measured: density 5.983 g/cm³ (X-ray).", "Measured: density 5.99 g/cm³ (Ta3B4 type, X-ray density, X-ray diffraction).", "Measured: formation enthalpy -236.4 kJ/mol (orthorhombic, 298 K).", "Measured: volume 8.24 Å³/atom (diffraction)."], "structure": {"cell": {"a": 2.943, "b": 3.004, "c": 12.876}, "sites": [["Mn", "2a", 0, 0, 0], ["Mn", "4j", 0.5, 0, 0.1874], ["B", "4i", 0, 0, 0.4334], ["B", "4j", 0.5, 0, 0.3585]], "relaxed_in": "r²SCAN", "before_relaxation": {"source": "a calculated one from the Materials Project", "space_group": "Immm", "cell": {"a": 2.944, "b": 3.007, "c": 12.883}, "sites": [["Mn", "2a", 0, 0, 0], ["Mn", "4j", 0.5, 0, 0.1873], ["B", "4i", 0, 0, 0.4333], ["B", "4j", 0.5, 0, 0.3583]]}}, "notes_on_the_results": {"notes": ["The relaxed crystal is itself among the listed phases, one from the Materials Project, and the Materials Project or the COD lists a sample in its space group.", "Its electrons could fill whole bands, but these overlap the next by at least 1.76 eV."]}, "run_times": {"relaxation_and_ground_state": ["The learned potential PET-OMat, first guess at the structure, which DFT may not use (7 atoms): 9 s on 4 vCPUs (AMD EPYC).", "r²SCAN single point, 9 runs (7 atoms): from 6 s (160 k-points, spin-polarised) to 13 s (800 k-points, spin-polarised, light settings) on 4 vCPUs (AMD EPYC), summing to 87 s.", "r²SCAN single point, 15 runs (spin-polarised): from 4 s (14 atoms, 400 k-points, light settings) to 17 s (28 atoms, 400 k-points, light settings) on 16 vCPUs (AMD EPYC), summing to 2.0 min.", "r²SCAN relaxation, 5 runs (spin-polarised): from 7 s (7 atoms, 675 k-points, 6 steps) to 16 s (14 atoms, 324 k-points, 6 steps) on 16 vCPUs (AMD EPYC), summing to 58 s.", "r²SCAN single point with band energies (7 atoms, 1,600 k-points, bands at 623 k-points, spin-polarised): 15 s on 16 vCPUs (AMD EPYC).", "Together these used 58 vCPU-minutes."]}}